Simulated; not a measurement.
{"formula": "RbFePaO4", "space_group": "Imma", "property": "orbital make-up of the electronic states", "method": {"name": "r²SCAN+U (U = 2.5 eV on Fe), with Löwdin's projections of the states", "program": "our DFT code", "known_error": "In our tests on eleven compounds of Cr to Ni, VASP's U, which acts on other orbitals than our DFT code's, gave the d states 1 to 9 points more of the valence edge, in one made the lowest empty state another band's, and moved the d states' centre up by up to 0.4 eV and the anion's p down by up to 0.6 in the five where those were compared, while another choice of orbitals often changes a share by 10 to 60% of itself."}, "notes": ["Our DFT code projects the states on free atoms' orbitals, made orthogonal by Löwdin's method, and our own script averages over energy, so counts and shares are approximate.", "A shell's centre is the mean energy of the middle 80% of its filled states, over all its element's atoms, and its marks are the means around their 10% and 90% points. Its count includes its share of the bonds, so a formally empty shell has one too.", "What a shell has below the lowest energy that is counted, as in the 2s bands of N, O and F, is left out, so its count can be short.", "Energies are from the valence-band top, and states are counted down to −12 eV, or −17 for Rb 4p. A shell may have gaps between its marks, so its centre is a mean and needn't be a level. Weight in a distant band can pull a mark far out, and the centre too.", "The U lowers the filled states of the shell that it acts on and raises the empty ones, so these figures depend on its size.", "In reality the 5f states of Pa are much changed by spin–orbit coupling and by correlation, which are left out, so their figures are only a rough guide.", "The shares of the highest filled and the lowest empty state are means over any states that are degenerate with them. Those within 0.3 eV can differ, since a flatter band nearby can outweigh that state.", "The rest of the states lies in shells that aren't named, such as most elements' outer s, or in no orbital, as between the atoms. Most metals' empty p shells aren't projected on, so their neighbours' counts and shares take in part of that weight.", "The d shell of Pa is wide enough to take in part of the neighbours' states, so its weight in the filled states can be too high.", "These states are calculated without spin–orbit coupling, which would split Rb 4p.", "The remaining notes are on the crystal's structure and ground state.", "Few compounds of Pa have been made, so a missing competing phase is likelier than usual.", "In our tests on oxides, the gap in r²SCAN with a U missed measured ones by 0.5 eV on average, and was about as often too wide as too narrow.", "r²SCAN+U can choose the wrong magnetic order, or give one to a crystal that really has none."], "caution": "The crystal's structure or ground state is in some doubt; see the notes after the results.", "values": {"filled_shells": {"Rb 4p": {"electrons_per_atom": 5.9, "centre_eV": -9.22, "lower_mark_eV": -9.4, "upper_mark_eV": -8.4}, "Fe 3d": {"electrons_per_atom": 6.2, "centre_eV": -3.14, "lower_mark_eV": -5.1, "upper_mark_eV": -0.1}, "Pa 6d": {"electrons_per_atom": 1.6, "centre_eV": -3.59, "lower_mark_eV": -5.0, "upper_mark_eV": -1.8}, "Pa 5f": {"electrons_per_atom": 1.6, "centre_eV": -2.02, "lower_mark_eV": -3.8, "upper_mark_eV": -0.7}, "O 2p": {"electrons_per_atom": 4.8, "centre_eV": -2.56, "lower_mark_eV": -4.4, "upper_mark_eV": -1.0}}, "shares_within_0.3_eV_of_the_valence_band_top_percent": {"Fe 3d": 84, "O 2p": 12, "Pa 5f": 2, "Pa 6d": 1, "the rest": 2}, "shares_within_0.3_eV_of_the_conduction_band_bottom_percent": {"Pa 5f": 91, "Fe 3d": 5, "Pa 6d": 1, "O 2p": 1, "the rest": 2}, "shares_of_the_highest_filled_state_percent": {"Fe 3d": 94, "O 2p": 5, "Pa 5f": 1}, "shares_of_the_lowest_empty_state_percent": {"Pa 5f": 91, "Fe 3d": 3, "O 2p": 1, "the rest": 5}}, "structure": {"cell": {"a": 7.361, "b": 7.679, "c": 8.254}, "sites": [["Rb", "4e", 0, 0.25, 0.6658], ["Fe", "4a", 0, 0, 0], ["Pa", "4c", 0.25, 0.25, 0.25], ["O", "8h", 0, 0.0725, 0.24], ["O", "8i", 0.195, 0.25, 0.0074]], "relaxed_in": "r²SCAN+U (U = 2.5 eV on Fe)", "starting_structure": "a calculated one from the Alexandria database"}, "ground_state": {"method": "r²SCAN+U", "program": "our DFT code", "energy_above_hull_meV_per_atom": 229, "magnetic_order": "antiferromagnetic", "kind_of_order_is_decided_in_this_method": false}, "notes_on_the_results": {"notes": ["The highest energy at which Rb 4p holds most of the states is −8.94 eV, and the next band begins 3.45 eV above that.", "The remaining notes are on the crystal's structure and ground state.", "The lowest calculated mixture of competing phases rests on the fitted energy of Fe, with which that metal's compounds are usually off by 0.1 eV for each of its atoms, and seldom by over 0.3. Alloys and other metal-rich compounds of Fe are left out in r²SCAN+U, and one of them might lower the mixture.", "The magnetic order is undecided, since the lowest states are too close to rank with confidence.", "The electrons with a U may settle in several states, and this is the lowest that a search found in this cell."]}, "run_times": {"this_property": ["Our DFT code, r²SCAN+U single point with density of states (28 atoms, 48 k-points, 448-point k-mesh for the density of states, spin-polarised): 1.7 min on 16 vCPUs (Intel Xeon)."]}}